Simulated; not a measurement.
{"formula": "Zr3CoIn", "space_group": "C2/m", "property": "electric field gradients and quadrupole couplings", "method": {"name": "r²SCAN", "program": "dft", "known_error": "In our tests on 74 crystals, none a known magnet or with a U, 83 quadrupole couplings lay typically 10% from the measured ones, but small ones can be far off, and in four salts with nearly degenerate d orbitals Fe's Mössbauer splittings were mostly 1.6 to 3 times too large."}, "notes": ["The gradients are for atoms at rest. Vzz is the tensor's principal value of largest size. A coupling is the size of eQVzz/h, for the isotope's tabulated quadrupole moment Q (Stone, IAEA, INDC(NDS)-0833, 2021). A site's number counts its element's sites in the structure's order.", "Spin–orbit coupling is left out, which can move the gradients at and beside In. In our tests it moved some heavy elements' by next to nothing, and Bi's in Bi₂Se₃ by over half.", "The gradients are those of the magnetic state, whose order, uneven filling of the orbitals or slight distortion can give a site a gradient or an asymmetry that the structure's symmetry forbids. Where it makes a site's atoms differ, the largest is given. An NQR line leaves out the hyperfine field of that order, which would split it.", "The remaining notes are on the crystal's structure and ground state.", "r²SCAN puts the magnetic metals Cr, Fe and Co too low in energy beside many of their compounds, so one that has been made can seem unstable, most of all where that element is among its competing phases.", "r²SCAN can give a metal moments that are too large, or that the real one lacks, and can choose the wrong order."], "caution": "Some of these results are doubtful; see the notes after them.", "values": {"sites": {"Zr1": {"Vzz_1e21_V_per_m2": 3.75, "asymmetry": 0.34, "isotope": "91Zr", "quadrupole_coupling_size_MHz": 15.9, "highest_NQR_line_MHz": 4.68}, "Zr2": {"Vzz_1e21_V_per_m2": 2.91, "asymmetry": 0.19, "isotope": "91Zr", "quadrupole_coupling_size_MHz": 12.4, "highest_NQR_line_MHz": 3.69}, "Zr3": {"Vzz_1e21_V_per_m2": 2.18, "asymmetry": 0.27, "isotope": "91Zr", "quadrupole_coupling_size_MHz": 9.28, "highest_NQR_line_MHz": 2.74}, "Co": {"Vzz_1e21_V_per_m2": 6.4, "asymmetry": 0.35, "isotope": "59Co", "quadrupole_coupling_size_MHz": 65.0, "highest_NQR_line_MHz": 13.8}, "In": {"Vzz_1e21_V_per_m2": -13.9, "asymmetry": 0.27, "Vzz_axis": "at 81° to its shortest bond (to In)", "isotope": "115In", "quadrupole_coupling_size_MHz": 259, "highest_NQR_line_MHz": 42.9}}}, "structure": {"cell": {"a": 11.138, "b": 3.312, "c": 11.375, "beta": 103.15}, "sites": [["Zr", "4i", 0.006, 0, 0.3193], ["Zr", "4i", 0.2856, 0, 0.7574], ["Zr", "4i", 0.3826, 0, 0.0753], ["Co", "4i", 0.0854, 0, 0.094], ["In", "4i", 0.3503, 0, 0.4673]], "relaxed_in": "r²SCAN", "starting_structure": "a calculated one from the Alexandria database"}, "ground_state": {"method": "r²SCAN", "program": "dft", "energy_above_hull_meV_per_atom": 113, "magnetic_order": "antiferromagnetic", "kind_of_order_is_decided_in_this_method": false}, "notes_on_the_results": {"notes": ["By Löwdin's projections, In's p orbital along the axis of Vzz holds 0.95 electrons, and the two across it 0.71 each on average. These counts move charge from anions to cations, so they compare only between sites with like neighbours, and to about 0.03 electron. In our tests such counts followed large changes of a gradient, but not always those of about 10%.", "At Zr1, Zr2, Zr3 and Co, a coarser mesh of k-points may change the gradient by up to a quarter, or by 0.04 × 10²¹ V/m² where it is small.", "The remaining notes are on the crystal's structure and ground state.", "The magnetic order is undecided, since the lowest states are too close to rank with confidence."]}, "run_times": {"this_property": ["r²SCAN single point with electric field gradients, 2 runs (20 atoms, spin-polarised): 4.2 min (300 k-points) and 6.8 min (480 k-points) on 16 vCPUs (Intel Xeon).", "r²SCAN single point (20 atoms, 320 k-points, spin-polarised): 5.1 min on 16 vCPUs (Intel Xeon).", "Together these used 4.3 vCPU-hours."]}}